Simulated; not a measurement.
{"formula": "SnO", "space_group": "Cmce", "property": "Seebeck coefficient against doping and temperature", "of": {"carriers": "holes"}, "method": {"name": "Boltzmann equation at a constant relaxation time, on r²SCAN's bands with spin–orbit coupling and without rVV10", "program": "The DFT code and BoltzTraP2 26.3.1", "known_error": "In our only tests with gaps over 1 eV in r²SCAN, on three oxides and TiCoSb, whose gaps reach 2.2 eV, it fell short of all 14 measured coefficients, typically by a third. Our checks add no k-points between the lines that a note describes, so a value can occasionally be off by several times what they show, above all where many bands cross near an edge, as in a supercell."}, "notes": ["Each mass is that of one parabolic band with as many holes and the same conductivity or Seebeck coefficient.", "The values without an axis are for grains of all orientations side by side.", "While one sign of carrier conducts, the coefficient depends on how the relaxation time changes with energy, and not on its length. The second set of values has scattering in proportion to the density of states, which in doped crystals missed measurements by more, nearly always falling short, and sometimes had the wrong sign.", "Doping only moves the Fermi level in the static crystal's bands, which is crude at 10²¹ per cm³. Phonon drag and polarons are left out, and whether the crystal can be so doped or so heated isn't calculated.", "The remaining notes are on the crystal's structure and ground state.", "The gap in r²SCAN+rVV10 is typically 20 to 30% too narrow, by our tests."], "caution": "Some of these results are doubtful; see the notes after them.", "structure": {"cell": {"a": 4.509, "b": 5.162, "c": 12.143}, "sites": [["Sn", "8f", 0, 0.1799, 0.1142], ["O", "8f", 0, 0.221, 0.9392]], "relaxed_in": "r²SCAN+rVV10", "starting_structure": "a calculated one from the Materials Project"}, "values": {"net_doping_per_cm3": [1e+18, 1e+19, 1e+20, 1e+21], "seebeck_coefficient_microvolt_per_K": {"300 K": [546, 351, 175, 61], "600 K": [664, 466, 275, 120], "900 K": [733, 535, 340, 168]}, "seebeck_coefficient_with_scattering_by_density_of_states_microvolt_per_K": {"300 K": [477, 281, 105, 26], "600 K": [580, 382, 194, 54], "900 K": [644, 446, 253, 87]}, "seebeck_coefficient_by_axis_microvolt_per_K": {"a": {"300 K": [562, 366, 193, 63], "600 K": [680, 482, 289, 122], "900 K": [748, 550, 354, 179]}, "b": {"300 K": [532, 337, 167, 106], "600 K": [708, 511, 327, 190], "900 K": [808, 611, 416, 237]}, "c": {"300 K": [545, 349, 172, 57], "600 K": [657, 459, 268, 111], "900 K": [722, 524, 329, 155]}}, "conductivity_over_relaxation_time_1e18_per_ohm_m_s": {"300 K": [0.035, 0.35, 3.3, 27], "600 K": [0.03, 0.3, 3.0, 26], "900 K": [0.027, 0.27, 2.6, 23]}, "conductivity_over_relaxation_time_by_axis_1e18_per_ohm_m_s": {"a": {"300 K": [0.015, 0.15, 1.6, 16], "600 K": [0.015, 0.15, 1.5, 15], "900 K": [0.014, 0.14, 1.4, 13]}, "b": {"300 K": [0.0056, 0.056, 0.5, 5.2], "600 K": [0.0053, 0.053, 0.53, 6.4], "900 K": [0.0062, 0.062, 0.63, 7.2]}, "c": {"300 K": [0.083, 0.83, 7.9, 61], "600 K": [0.071, 0.7, 6.8, 56], "900 K": [0.059, 0.59, 5.8, 49]}}, "undoped_seebeck_coefficient_microvolt_per_K": {"900 K": -502}, "undoped_seebeck_coefficient_with_scattering_by_density_of_states_microvolt_per_K": {"900 K": -800}, "undoped_seebeck_coefficient_by_axis_microvolt_per_K": {"a": {"900 K": -787}, "b": {"900 K": -942}, "c": {"900 K": 185}}, "undoped_conductivity_over_relaxation_time_1e18_per_ohm_m_s": {"900 K": 0.00047}, "undoped_conductivity_over_relaxation_time_by_axis_1e18_per_ohm_m_s": {"a": {"900 K": 0.0005}, "b": {"900 K": 0.00043}, "c": {"900 K": 0.00048}}, "undoped_carriers_of_each_sign_per_cm3": {"900 K": 4600000000000000.0}, "fermi_level_below_the_valence_band_top_eV": {"300 K": [-0.1, -0.03, 0.04, 0.19], "600 K": [-0.26, -0.14, -0.01, 0.17], "900 K": [-0.45, -0.27, -0.09, 0.13]}, "conductivity_mass_in_electron_masses": {"300 K": [0.81, 0.81, 0.85, 1.0], "600 K": [0.93, 0.93, 0.95, 1.1], "900 K": [1.1, 1.1, 1.1, 1.2]}, "seebeck_mass_in_electron_masses": {"300 K": [1.5, 1.5, 1.7, 2.1], "600 K": [1.9, 1.9, 1.9, 2.2], "900 K": [2.1, 2.1, 2.2, 2.4]}, "highest_power_factor_over_relaxation_time_1e10_W_per_m_K2_s": {"300 K": 12, "600 K": 37, "900 K": 66}, "doping_at_that_power_factor_per_cm3": {"300 K": 4e+20, "600 K": 1e+21, "900 K": 1e+21}, "seebeck_coefficient_at_that_power_factor_microvolt_per_K": {"300 K": 106, "600 K": 120, "900 K": 168}, "gap_of_these_bands_eV": 1.66}, "ground_state": {"method": "r²SCAN+rVV10", "program": "dft", "energy_above_hull_meV_per_atom": 191, "magnetic_order": "none"}, "notes_on_the_results": {"notes": ["The bands have a gap of 1.66 eV, against a gap of 1.67 eV without spin–orbit coupling.", "The sums count the calculated bands' states within 1.2 eV of the band edges, with BoltzTraP2's limit on the Fermi function's argument (fd._FD_XMAX) set to 60. For the second set, our script finds the mean squared velocity at each energy in bins of 0.005 meV, on up to eight randomly shifted k-meshes.", "BoltzTraP2 interpolated the bands from 2,071 k-points that symmetry leaves distinct, and misses further points near the edges by about 1 meV. The crystal's lattice planes lie up to 12.1 Å apart, so each k-point near a band edge was put on a line of 16 across the zone, at right angles to those planes. As a check, the sums were repeated with lines of half as many, and with a Fourier series that is smoother from one line to the next, each time with other random shifts. That changes the given tables of Seebeck coefficients and conductivities by 4% or less, with a coefficient's size taken as at least 86 μV/K and at most 500.", "The undoped values hang on the gap, and the coefficient above all on the assumption that electrons and holes have the same relaxation time. At 900 K they hold only for a perfect crystal, since a real one's defects can outnumber so few carriers. At 300 and 600 K so few carriers cross the gap that they aren't given.", "The highest power factor is sought among the dopings of 10¹⁷ to 10²¹ per cm³ that give the coefficient the carriers' own sign, and leave the Fermi level within 0.5 eV of the gap. At 600 and 900 K it is still rising at one of those limits.", "The remaining notes are on the crystal's structure and ground state.", "The crystal's relaxation began in space group Cmc2_1 with 8 atoms in the primitive cell, and ended within 0.03 Å of the higher symmetry of space group Cmce.", "Another structure of this formula, a measured one (COD 1100021) in space group P4/nmm, lies 152 meV per atom below the crystal."]}, "run_times": {"this_property": ["r²SCAN single point, 2 runs (8 atoms): 7 s (256 k-points) and 11 s (72 k-points) on 4 vCPUs.", "r²SCAN single point with band energies, 3 runs (8 atoms, 72 k-points): from 5 s (bands at 17 k-points) to 28 s (bands at 53 k-points) on 4 vCPUs, summing to 54 s.", "r²SCAN+SOC single point with band energies, 4 runs (8 atoms, 72 k-points): from 9 s (bands at 17 k-points) to 35 s (bands at 255 k-points) on 16 vCPUs (AMD EPYC), summing to 90 s.", "r²SCAN+SOC single point with band energies, 7 runs (8 atoms, 72 k-points): from 1.8 min (bands at 224 k-points) to 5.0 min (bands at 223 k-points) on 4 vCPUs (Intel Xeon), summing to 22 min.", "BoltzTraP2, band interpolation and Boltzmann transport, 3 runs (8 atoms, 8 bands): from 51 s (1,123 irreducible k-points) to 86 s (2,071 irreducible k-points) on 4 vCPUs (AMD EPYC), summing to 3.3 min.", "Together these used 2.2 vCPU-hours."]}}